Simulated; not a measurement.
{"formula": "HgCdTe2", "space_group": "P-4m2", "property": "effective masses", "method": {"name": "r²SCAN+rVV10 without spin–orbit coupling or phonons, as the bare bands' conductivity masses, averaged over each edge's carriers at 300 K", "program": "The DFT code and BoltzTraP2 26.3.1"}, "notes": ["A carrier's mass is the harmonic mean over directions.", "The distance to the next band is the least at one k-point, among the states within 0.1 eV of the edge.", "A density-of-states mass gives the effective density of states at 300 K, and can lie under the conductivity mass where a band isn't parabolic.", "Spin–orbit coupling on its heavy atoms can change the masses markedly.", "Spin–orbit coupling splits a degenerate valence top, and can make the holes' density-of-states mass lighter.", "The remaining notes are on the crystal's structure and ground state.", "The ground state's two gaps alone don't show whether spin–orbit coupling has inverted the bands.", "With spin–orbit coupling a gap in r²SCAN+rVV10 is usually too narrow, unless the bands are inverted, so it needn't be nearer the real one than the gap without."], "caution": "Some of these results are doubtful; see the notes after them.", "values": {"electron_mass_mₑ": 0.038, "electron_masses_by_direction_mₑ": {"in the ab plane": 0.038, "along c": 0.04}, "electron_density_of_states_mass_mₑ": 0.033, "effective_density_of_conduction_states_at_300_K_per_cm3": 1.5e+17, "conduction_bottom_at": "Γ", "distance_to_the_next_conduction_band_eV": 2.16, "hole_mass_mₑ": 0.53, "hole_masses_by_direction_mₑ": {"in the ab plane": 0.53, "along c": 0.54}, "hole_density_of_states_mass_mₑ": 1.4, "effective_density_of_valence_states_at_300_K_per_cm3": 3.9e+19, "valence_top_at": "Γ", "distance_to_the_next_valence_band_eV": 0.0}, "structure": {"cell": {"a": 4.615, "c": 6.511}, "sites": [["Hg", "1a", 0, 0, 0], ["Cd", "1c", 0.5, 0.5, 0.5], ["Te", "2g", 0, 0.5, 0.2511]], "relaxed_in": "r²SCAN+rVV10", "starting_structure": "an ordered model of a disordered alloy, made by putting other elements into a structure from the Materials Project or the Crystallography Open Database and relaxing it with the learned potential PET-OMat"}, "ground_state": {"method": "r²SCAN+rVV10", "program": "dft", "energy_above_hull_meV_per_atom": 5, "magnetic_order": "none"}, "notes_on_the_results": {"notes": ["Two bands meet at the valence top.", "Spin–orbit coupling may invert these bands, which would make these masses false.", "The remaining notes are on the crystal's structure and ground state.", "In r²SCAN+rVV10, a gap as narrow as this crystal's is often half the real one, or less."], "on_the_method": {"known_error": "Spin–orbit coupling takes much of this crystal's gap, so these masses can be far off, which our tests don't cover."}}, "run_times": {"this_property": ["r²SCAN+rVV10 single point with band energies, 4 runs (4 atoms, 150 k-points): from 11 s (bands at 50 k-points) to 37 s (bands at 127 k-points) on 4 vCPUs, summing to 99 s.", "r²SCAN+rVV10 single point with band energies, 2 runs (4 atoms, 150 k-points, bands at 320 k-points): 8 s each on 16 vCPUs (AMD EPYC).", "BoltzTraP2, band interpolation and Boltzmann transport (4 atoms, 4 bands, 655 irreducible k-points): 20 s on 4 vCPUs (Intel Xeon).", "Together these used 12 vCPU-minutes."]}}